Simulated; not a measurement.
{"step": "SiH3N(CH3)2* → N(CH3)2* + SiH3*", "covered_by": "(Cp)*, 3 in the cell, or 1.9 a nm²", "abbreviations": {"Cp": "cyclopentadienyl, C5H5"}, "face": "CoSi(100)", "about": "Part of a network of reactions for the thermal atomic layer deposition of CoSi on itself. The slab was cut from the crystal at rev-vdW-DF2's lattice (a = 4.419 Å), and is 7.5 Å thick, with its lowest 50% of atoms held and Co and Si outermost. In rev-vdW-DF2 it had the lowest surface energy, by only 1 to 3%, of 29 endings of 6 low-index faces that aren't polar, each in its smallest cell, at chemical potentials midway between those of the film's equilibria with its two neighbouring solids. In rev-vdW-DF2's tests of this slab with Cl, CO and an adatom, a finer k-mesh than the energies' moved an energy of adsorption by up to 0.008 eV (0.5%), a wider cell (where the site was the same) by 0.005 eV (0.3%), and more held layers by 0.01 eV (0.7%), where the percentages are of those energies' mean size. The clean slab has no moment in rev-vdW-DF2, but r²SCAN+rVV10 has a magnetic state that is 20 meV an atom lower, which isn't used.", "method": "Plane-wave PAW DFT in our DFT code. rev-vdW-DF2 made the structures and vibrations, from starts that learned potentials proposed, and r²SCAN+rVV10, optB88-vdW and RPBE are single points on those structures. optB88-vdW is close kin to rev-vdW-DF2, so their agreement shows little. RPBE has no dispersion, so it binds large fragments too weakly, to the slab and to each other. A star marks what is adsorbed. Energies are electronic, with no zero-point energy unless they say so. PET-MAD ran with D3 dispersion. The slab is Co64Si64, with its lowest 64 atoms held, in a cell of 1.56 nm² by 25 Å, with a dipole correction. Its k-mesh is 2×2 shifted for structures and 2×2 shifted for energies, which are extrapolated from a Gaussian smearing of 0.2 eV. Each energy had a search for lower electronic states. rev-vdW-DF2's also tested for a magnet, and the other methods have spin only where it found one. In a bond or a structure the slab's atoms are marked (s) and the layer's (l), and z is from the slab's highest atom under the layer alone. Atoms count as bonded within 1.22 times the sum of their covalent radii plus 0.1 Å, and hollows of different stacking aren't told apart. Wavenumbers are with the slab held still, so by the reduced mass the stretch of a bond to one of its atoms is too low, by up to about half where that atom is much the lighter. The layer is held still too, so the stretch of a heavy atom's bond to one of its light atoms can be several times too low. The layer's copies are spectators, and whatever the equation names is added to them. Every structure has that same count, which stay whole on the slab but are arranged anew, and its energy is taken against the layer alone, as its own search arranged it, which needn't be the lowest way. What is added can squeeze the spectators into the rest of a small cell, which can cost more than on a wide face at this coverage. Only a metal atom that is added, bare or in a complex, may bond to spectators, and not if one of its ligands is their like. Any other bond to one counts as another species, and so as another step. Whether such a layer would form, or last at a process's temperature, isn't tested here. Each reactant and product is at its lowest found, in a cell of its own with the whole layer. But SiH3N(CH3)2* was sought by landing the free molecule, so a lower form may lie behind a barrier. A path may pass through such a form, and the values still count from the given one.", "the_layer_alone_in_rev-vdW-DF2": {"copies_by_their_bonds": {"C to 1 Co (×2); C to 1 Si": 3}}, "search": "The learned potential PET-MAD began 18 scans and 40 guesses with the bonds half made, tried tops in 64 further arrangements of the spectators, and refined the lowest. DFT tried 3 of its lowest paths, and a lower one may exist. Moves between sites, of the spectators too, are taken to be faster than the step.", "known_errors": ["Against 15 barriers of small molecules on Ru, Rh, Ir and NiAl, derived from measurements (three are those of functionals that match molecular beams, one of them RPBE), the mean absolute error was 0.41 eV (46% of the mean size) in rev-vdW-DF2, 0.50 (55%) in r²SCAN+rVV10, 0.35 (39%) in optB88-vdW and 0.16 (18%) in RPBE. On average rev-vdW-DF2 put the 7 from the gas 0.56 eV (77%) too low, the 5 splittings on the surface 0.29 eV (31%) too low and the 3 recombinations 0.28 eV (22%) too high. In rev-vdW-DF2, 29 differences between them of over 0.2 eV (0.87 on average) were 58% off, and 86% had the right sign. So rev-vdW-DF2 missed our pass mark (0.2 eV and 25%, with differences under 50% off and 85% right in sign). RPBE met it. Trends between faces are barely tested. No measured case had a halogen, a precursor or a large ligand, or was on Mo or a silicide.", "That check is of clean faces. Among spectators only two values were checked, water's binding among O on Ru and CO's barrier to burning among O on Rh (with 0.44 of a layer, against the measured 0.5), and the mean absolute error was 0.18 eV (20% of the mean size) in rev-vdW-DF2, 0.33 (37%) in r²SCAN+rVV10, 0.18 (21%) in optB88-vdW and 0.27 (30%) in RPBE. These are too few for a pass.", "A lower arrangement may exist. A fragment that is no step's reactant has seldom had such a start.", "It found one for 1 of the 2 that had none.", "In 14 random cases with no spin in the narrower cells, VASP's r²SCAN+rVV10 gave the saddles' heights over their two ends within 0.008 eV of this program's on average (1.0% of their mean size), and 0.04 eV at worst."], "outcome": "The top is a saddle that was converged on DFT's forces, with a negative curvature along its mode. DFT relaxations from its two sides gave the structures before and after it. Those could stop at 0.05 eV/Å, so either may be a shelf and no true minimum.", "top_above_the_reactants_eV": {"covered": {"r²SCAN+rVV10": 1.18, "optB88-vdW": 1.09, "RPBE": 1.05}, "clean": {"RPBE": 1.05}}, "top_above_the_free_molecule_eV": {"covered": {"r²SCAN+rVV10": -0.97, "optB88-vdW": -0.74, "RPBE": 0.63, "signs": "differ, but only by RPBE's"}, "clean": {"r²SCAN+rVV10": -1.23, "optB88-vdW": -0.94, "RPBE": 0.24}}, "rise_of_the_top_from_the_clean_face_eV": {"r²SCAN+rVV10": 0.26, "optB88-vdW": 0.2, "RPBE": 0.39, "signs": "agree"}, "entrance": "PET-MAD pressed the molecule through the layer onto the slab and lifted it off in several ways, and DFT relaxed only the highest point of the lowest one or two, with the height of its centre held and springs that keep its bonds from stretching far, which can raise it. A point whose layer then moved by over 0.8 Å is passed over, so the easiest way in may be lower. It lay 1.9 Å from the slab, and at -0.55 eV against the free molecule in rev-vdW-DF2. So no clear barrier over the gas was seen, but the potential may hide one further in.", "rates": {"about": "By transition-state theory, at kT/h over the highest in free energy of the top and the two sides, with no tunnelling, diffusion or count of equivalent paths. Where two fragments meet, a constant is per site, and is to be multiplied by both coverages. The adsorbate's atoms vibrate harmonically on a rigid slab, with imaginary modes and those under 50 cm⁻¹ raised to that, which understates the entropy of what is loosely bound. They leave out the layer's own vibrations and the entropy of its arrangements. The products apart have no energy here, so no rise to them is counted.", "°C": [200, 300, 400], "forward": {"rev-vdW-DF2_zero_point_change_to_the_top_eV": -0.07, "rev-vdW-DF2_prefactor_over_the_top_at_300_°C_per_s": "9.7e+12", "log10_rate_constant_per_s": {"rev-vdW-DF2": [1.7, 3.7, 5.1], "r²SCAN+rVV10": [1.1, 3.2, 4.7], "optB88-vdW": [2.0, 4.0, 5.4], "RPBE": [2.4, 4.3, 5.7], "range": [1.3, 1.1, 1.0], "range_without_RPBE": [0.9, 0.8, 0.7]}}, "from_the_gas": {"about": "Of an ideal gas that is trapped at every collision, and then either leaves or takes this step, on 15 sites a nm². It assumes a free way to where the path begins, which may be a ready hole in the layer, so the real chance may be orders of magnitude lower.", "collisions_per_site_and_s_at_10_Pa": [9300.0, 8500.0, 7800.0], "log10_chance_per_collision_if_the_way_in_is_free": {"rev-vdW-DF2": [0.0, 0.0, -0.1], "r²SCAN+rVV10": [0.0, 0.0, 0.0], "optB88-vdW": [0.0, 0.0, -0.2], "RPBE": [-12.2, -10.9, -10.0], "range": [12.2, 10.9, 10.0], "range_without_RPBE": [0.0, 0.0, 0.2]}}}, "in_rev-vdW-DF2": {"apart": {"SiH3N(CH3)2*": "N to 1 Si; Si to 1 Co and 1 Si; H to 1 Co", "SiH3*": "Si to 2 Co and 2 Si; H to 1 Co"}, "along_the_path": {"before": {"eV_against_the_top_on_the_structures_mesh": -1.01, "parting_N5–Si10_Å": 1.88, "bonded": "N to 1 Si; Si to 1 Co and 1 Si; H to 1 Co"}, "top": {"eV_against_the_top_on_the_structures_mesh": 0.0, "parting_N5–Si10_Å": 2.83, "bonded": "N to 1 Si; Si to 1 Co and 1 Si; H to 1 Co"}, "after": {"eV_against_the_top_on_the_structures_mesh": -0.75, "parting_N5–Si10_Å": 4.2, "bonded": "N to 1 Co and 1 Si; Si to 1 Co and 1 Si; H to 1 Co"}}, "at_the_top": {"bonds_to_the_slab_Å": {"N5–Si(s)": [1.82], "Si10–Co(s)": [2.19], "Si10–Si(s)": [2.5], "H13–Co(s)": [1.52]}, "own_bonds_Å": {"C1–N5": 1.46, "N5–C6": 1.46, "Si10–H11": 1.5, "Si10–H12": 1.49, "Si10–H13": 1.8}, "bader_charge_e": -0.57, "bader_charges_e": {"C1": 0.33, "N5": -1.35, "C6": 0.32, "Si10": 1.74}, "work_function_eV": {"the_layer_alone": 4.33, "with_it": 4.22}, "wavenumbers_cm-1": "224i 74 100 106 151 167 210 270 275 285 331 404 494 505 534 656 856 915 942 1038 1069 1114 1140 1219 1380 1401 1414 1425 1434 1452 1846 2077 2134 2848 2850 2921 2927 2978 3009", "to_the_nearest_spectators_Å": ["H12–H(l) 2.08", "H13–H(l) 2.09", "H3–H(l) 3.53"], "structure_Å": "C1 0.00 0.00 2.53; H2 -0.85 0.72 2.55; H3 -0.33 -0.91 2.01; H4 0.24 -0.26 3.58; N5 1.18 0.56 1.89; C6 1.72 1.69 2.64; H7 1.99 1.36 3.66; H8 1.00 2.52 2.73; H9 2.63 2.07 2.14; Si10 3.26 -1.37 1.78; H11 4.08 -1.19 3.03; H12 1.98 -2.02 2.21; H13 3.78 0.25 1.22; Si(s) 1.33 0.62 0.07; Si(s) 4.47 -2.58 -0.04; Co(s) 3.53 -0.37 -0.15; H(l) 1.53 -3.93 2.89; H(l) 5.16 1.65 1.94; H(l) -2.03 -3.92 2.66"}}, "notes": ["Some of the clean face's values are from a cell of another width."], "doubts": ["Some of these results are doubtful; see the notes after them."], "notes_on_the_results": {"doubts": ["On PET-MAD 12 of 56 starts of SiH3N(CH3)2* broke up, so it may split where it reaches the slab, as most of those starts put it in a ready hole in the layer. Its state is only the lowest that stayed whole.", "In rev-vdW-DF2 2 of 5 starts of SiH3N(CH3)2* on the clean face didn't stay as they were. The lowest of those became SiH2N(CH3)2* + H*, 0.10 eV below the given state, which may be short-lived.", "On PET-MAD 37 of 112 starts of SiH3N(CH3)2* on the clean face broke up, so it may split as it lands. Its state is only the lowest that stayed whole."]}, "run_times": ["a search for a fragment's layers with the learned potential PET-MAD (228 atoms): 5,561 s on 16 vCPUs (AMD EPYC).", "anneals by molecular dynamics, and relaxations with a learned potential, and not DFT (158 atoms): 165 s on one shared H100.", "relaxations with a learned potential, and not DFT (158 atoms): 2 s on one shared H100.", "rev-vdW-DF2 relaxation of a slab in our DFT code, 4 runs (158 atoms): 248 to 273 s each on 16 vCPUs (AMD EPYC).", "rev-vdW-DF2 single point on a slab in our DFT code, with a search for lower electronic states, 3 runs (158 to 171 atoms): 77 to 3,069 s each on 16 vCPUs (AMD EPYC).", "a search for a fragment's poses with the learned potential PET-MAD (141 atoms): 1,476 s on 16 vCPUs (AMD EPYC).", "a search for a step's saddles with the learned potential PET-MAD, 2 runs (141 to 171 atoms): 2,544 to 2,743 s each on 16 vCPUs (AMD EPYC, Intel Xeon).", "a search for a fragment's poses among spectators with the learned potential PET-MAD (171 atoms): 2,974 s on 16 vCPUs (Intel Xeon).", "rev-vdW-DF2 search for a saddle and its ends in our DFT code, with the learned potential PET-MAD choosing the steps (171 atoms): 7,163 s on 16 vCPUs (Intel Xeon).", "r²SCAN+rVV10 single point on a slab in our DFT code, with a search for lower electronic states, 2 runs (158 to 171 atoms): 296 to 608 s each on 16 vCPUs (AMD EPYC, Intel Xeon).", "optB88-vdW single point on a slab in our DFT code, with a search for lower electronic states, 2 runs (158 to 171 atoms): 60 to 69 s each on 16 vCPUs (AMD EPYC).", "RPBE single point on a slab in our DFT code, with a search for lower electronic states, 2 runs (158 to 171 atoms): 42 to 49 s each on 16 vCPUs (AMD EPYC).", "rev-vdW-DF2 force constants of an adsorbate by finite differences in our DFT code, 3 runs (171 atoms): 684 to 1,214 s each on 16 vCPUs (AMD EPYC)."]}